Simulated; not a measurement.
{"formula": "Ba2CaRhO6", "space_group": "Fm-3m", "property": "altermagnetism and spin splitting", "method": {"name": "r²SCAN", "program": "dft", "known_error": "Its classing of a given order agreed with a second analysis for all 137 antiferromagnets in our tests, so it is as sure as the calculated order and structure."}, "notes": ["These values belong to the calculated collinear order, which may well not be the real one, and another order would have others.", "The remaining notes are on the crystal's structure and ground state.", "r²SCAN can choose the wrong magnetic order, or give one to a crystal that really has none."], "caution": "The crystal's structure or ground state is in some doubt; see the notes after the results.", "structure": {"cell": {"a": 8.346}, "sites": [["Ba", "8c", 0.25, 0.25, 0.25], ["Ca", "4a", 0, 0, 0], ["Rh", "4b", 0.5, 0.5, 0.5], ["O", "24e", 0.2699, 0, 0]], "relaxed_in": "r²SCAN", "starting_structure": "a calculated one from the Alexandria database"}, "values": {"is_altermagnet": false, "largest_spin_moment_within_a_sphere_μB": 1.25}, "ground_state": {"method": "r²SCAN", "program": "dft", "energy_above_hull_meV_per_atom": 0, "magnetic_order": "antiferromagnetic"}, "notes_on_the_results": {"notes": ["In the calculated order, spins are opposed in 2/3 of the Rh–Rh pairs at 5.90 Å and in none at 8.35 Å. The real crystal's pattern can be another.", "It isn't an altermagnet, since a translation takes one spin's atoms to the other's, which makes the two spins' bands the same at every k-point. None of the orders that were searched is one.", "The remaining notes are on the crystal's structure and ground state.", "Without a U, the gap in r²SCAN of a compound with moments on an open d shell can be several times too narrow.", "The ground state leaves out spin–orbit coupling, which is strong on Rh, and can change or remove the moments, and with them the order and any gap."]}}